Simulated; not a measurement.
{"fragment": "SiBr3Cl", "formula": "SiBr3Cl", "face": "NbSi₂(10-12)", "about": "Part of a network of reactions for the thermal atomic layer deposition of NbSi2 on itself. The slab was cut from the crystal at rev-vdW-DF2's lattice (a = 4.810, c = 6.607 Å), and is 7.6 Å thick, with its lowest 52% of atoms held and Si outermost. In rev-vdW-DF2 it had the lowest surface energy, by only 1 to 3%, of 24 endings of 6 low-index faces that aren't polar, each in its smallest cell, at chemical potentials midway between those of the film's equilibria with its two neighbouring solids. In rev-vdW-DF2's tests of this slab with Cl, CO and an adatom, a finer k-mesh than the energies' moved an energy of adsorption by up to 0.006 eV (0.5%), a wider cell (where the site was the same) by 0.01 eV (1.0%), and more held layers by 0.03 eV (2.5%), where the percentages are of those energies' mean size.", "method": "Plane-wave PAW DFT. rev-vdW-DF2 made the structures and vibrations, from starts that learned potentials proposed, and r²SCAN+rVV10, optB88-vdW and RPBE are single points on those structures. optB88-vdW is close kin to rev-vdW-DF2, so their agreement shows little, and RPBE has no dispersion, so it binds large fragments too weakly. A star marks what is adsorbed. Each fragment is alone in its cell on a clean face, where a film that grows is crowded and rough. Energies are electronic, with no zero-point energy unless they say so. The slab is Nb27Si60, with its lowest 45 atoms held, in a cell of 1.53 nm² by 27.5 Å, with a dipole correction. Its k-mesh is 2×2 shifted for structures and 3×3 shifted for energies, which are extrapolated from a Gaussian smearing of 0.2 eV. Each energy had a search for lower electronic states. rev-vdW-DF2's also tested for a magnet, and the other methods have spin only where it found one. Free molecules and solids were relaxed in rev-vdW-DF2 too, in cells and meshes of their own, and each method has one cutoff for them and the slab. Atoms count as bonded within 1.22 times the sum of their covalent radii plus 0.1 Å, and hollows of different stacking aren't told apart. Wavenumbers are with the slab held still, so by the reduced mass the stretch of a bond to one of its atoms is too low, by up to about half where that atom is much the lighter.", "search": "The learned potential PET-MAD relaxed 112 starts, which were made by bringing the free molecule down onto the face, so a form that lies behind a barrier isn't among them. It then tried 96 changes to the lowest. Another learned potential relaxed 144 more starts. DFT relaxed 5 of the proposed structures.", "known_errors": ["Against 9 binding energies of H, O and small molecules on Ru, Rh and Ir, derived from measurements, the mean absolute error was 0.33 eV (29% of the mean size) in rev-vdW-DF2, 0.49 (43%) in r²SCAN+rVV10, 0.33 (29%) in optB88-vdW and 0.29 (25%) in RPBE. In rev-vdW-DF2, all of them were too strong. RPBE's error is mostly that of NH₃ and two alkanes, which it binds too weakly or not at all. In rev-vdW-DF2, 7 differences between them of over 0.2 eV (0.61 on average) were 25% off, and 100% had the right sign. So rev-vdW-DF2 missed our pass mark (0.2 eV and 25%, with differences under 50% off and 85% right in sign). Trends between faces are barely tested. No measured case had a halogen, a precursor or a large ligand, or was on Mo or a compound.", "A random 75 early fragments were searched again, about three times as hard and from another seed. In rev-vdW-DF2 that found a state over 0.1 eV lower (3% of a mean formation energy) in 6 of them, by at most 0.8 eV. The larger ones among them had had about 50 to 65 starts on PET-MAD, where later ones have 112."], "adsorption_energy_eV": {"reaction": "SiBr3Cl(g) → SiBr3Cl*", "rev-vdW-DF2": -0.5, "r²SCAN+rVV10": -0.51, "optB88-vdW": -0.62, "RPBE": 0.26, "range": "0.88 eV, 186% of their mean size (0.12 eV without RPBE)", "signs": "differ, but only by RPBE's"}, "formation_energy_eV": {"reaction": "HCl(g) + SiH4(g) + 3 HBr(g) → SiBr3Cl* + 4 H2(g)", "rev-vdW-DF2": -3.53, "r²SCAN+rVV10": -3.68, "optB88-vdW": -3.74, "RPBE": -2.39, "range": "1.35 eV, 40% of their mean size (0.21 eV without RPBE)", "signs": "agree"}, "desorption": {"about": "Whole, by detailed balance with an ideal gas, assuming that every collision sticks with no barrier, on 15 sites a nm². It may react sooner. The adsorbate's atoms vibrate harmonically on a rigid slab, with imaginary modes and those under 50 cm⁻¹ raised to that, which understates the entropy of what is loosely bound.", "°C": [200, 300, 400], "rev-vdW-DF2_zero_point_change_on_adsorbing_eV": 0.02, "free_energy_of_adsorption_at_10_Pa_eV": {"rev-vdW-DF2": [0.81, 1.07, 1.32], "r²SCAN+rVV10": [0.8, 1.06, 1.32], "optB88-vdW": [0.69, 0.95, 1.2]}, "log10_rate_constant_per_s": {"rev-vdW-DF2": [12.3, 13.0, 13.5], "r²SCAN+rVV10": [12.2, 13.0, 13.5], "optB88-vdW": [11.0, 12.0, 12.6], "range": [1.3, 1.0, 0.9]}, "unbound_at_this_structure_or_too_weakly_bound_for_a_rate_in": ["RPBE"]}, "in_rev-vdW-DF2": {"bonded": "no bond to the slab", "bonds_to_the_slab_Å": "none, and the nearest contact is 3.66 Å", "own_bonds_Å": {"Cl1–Si2": 2.04, "Si2–Br3": 2.22, "Si2–Br4": 2.21, "Si2–Br5": 2.21}, "bader_charge_e": -0.04, "bader_charges_e": {"Cl1": -0.71, "Si2": 2.58, "Br3": -0.63, "Br4": -0.64, "Br5": -0.64}, "work_function_eV": {"clean": 4.98, "with_it": 4.9}, "largest_move_of_a_slab_atom_Å": 0.03, "wavenumbers_cm-1": "7 10 14 23 26 28 92 92 144 147 148 265 459 463 562", "poses_and_their_eV_above_it_on_the_structures_mesh": [["no bond to the slab", 0.0], ["no bond to the slab", 0.03]], "structure_Å": "Cl1 0.00 0.00 5.73; Si2 -0.05 0.18 3.70; Br3 1.70 1.35 3.02; Br4 -1.91 1.22 3.09; Br5 0.01 -1.83 2.77"}, "run_times": ["a search for a fragment's poses with the learned potential PET-MAD (92 atoms): 484 s on 16 vCPUs (AMD EPYC).", "relaxations with a learned potential, and not DFT (92 atoms): 16 s on one shared H100.", "rev-vdW-DF2 relaxation of a slab, 6 runs (87 to 92 atoms): 33 to 747 s each on 16 vCPUs (AMD EPYC, Intel Xeon).", "rev-vdW-DF2 single point on a slab, with a search for lower electronic states, 3 runs (87 to 92 atoms): 26 to 355 s each on 16 vCPUs (AMD EPYC).", "r²SCAN+rVV10 single point on a slab, with a search for lower electronic states, 2 runs (87 to 92 atoms): 167 to 246 s each on 16 vCPUs (AMD EPYC, Intel Xeon).", "optB88-vdW single point on a slab, with a search for lower electronic states, 2 runs (87 to 92 atoms): 63 to 258 s each on 16 vCPUs (AMD EPYC, Intel Xeon).", "RPBE single point on a slab, with a search for lower electronic states, 2 runs (87 to 92 atoms): 49 to 148 s each on 16 vCPUs (AMD EPYC, Intel Xeon).", "rev-vdW-DF2 force constants of an adsorbate by finite differences in the DFT code (92 atoms): 1,047 s on 16 vCPUs (Intel Xeon)."]}